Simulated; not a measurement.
{"property": "capture of carriers at a defect's level", "host": "wurtzite GaN", "formula": "GaN", "space_group": "P6_3mc", "defect": "As on a site of N next to Mg on a site of Ga", "symbol": "As_N–Mg_Ga", "level": "(+2/+1)", "series": ["Capture at the levels of As_N–Mg_Ga in wurtzite GaN", "Capture at the (+2/+1) level of As_N in wurtzite GaN, alone and with a neighbouring defect", "Capture at the (+2/+1) level of Mg_Ga in wurtzite GaN, alone and with a neighbouring defect"], "method": "Every value is calculated by DFT, and not measured, in our plane-wave PAW DFT code. Each is under its method's name: the screened hybrid HSE06; DD-r²SCAN, which is r²SCAN with a share of 1/ε∞ = 0.184 of unscreened exact exchange; the middle-range hybrid HISS; or plain r²SCAN, whose gap is too narrow. The cell has 156 sites, on r²SCAN's lattice, with one mean-value k-point and smooth cutoffs centred on 480 eV (HSE06 and HISS) and 510 eV (DD-r²SCAN and r²SCAN). Each charge's start came from a search of many sites, shapes and spins in r²SCAN and HSE06, on an earlier build. HSE06 relaxed those starts. To find two states that a downhill path joins, one charge's structure is then given the other charge and relaxed. Each method relaxed both states at those spins, and followed each along the line through the minima, with closed shells kept unpolarised. Lower electronic states were searched for at both minima's structures, and not at the other points. The points take a looser SCF tolerance than the default, which moved a test's energy by under 0.2 meV. Where the carrier leaves its orbital on the defect, the difference of the two curves is extended as a straight line. Levels have Kumagai and Oba's correction (Phys. Rev. B 89, 195205), and count from that method's own band edges. The ions beyond the cell are added, as a second vibration that a point charge displaces, to the relaxation energies, Huang–Rhys factors, light, barriers and cross-sections. Cross-sections follow Alkauskas, Yan and Van de Walle (Phys. Rev. B 90, 075202), on each method's anharmonic curves. All take HSE06's electron–phonon coupling with the bands within 26 meV of the edge, uncorrected for the cell's charge, and a point charge's Sommerfeld factor at HSE06's harmonic mean mass. That analysis is by our own code. There is no spin–orbit coupling, dispersion term, vibrational entropy or narrowing of the gap by vibrations.", "lab_check": {"result": "This kind missed most of the marks that were set before it was compared with measurements. Only its levels passed. The figures are HSE06's, mostly for Si, Ge and GaN, and no gate oxide or silicon nitride was checked.", "levels": "Passed in HSE06 and DD-r²SCAN, and missed in the other two. 55 of 57 were found, and missed by 0.13 eV on average (10% of the gap), and by up to 0.67. DD-r²SCAN's missed by 0.13, HISS's by 0.18 and r²SCAN's by 0.28. Differences within a host missed by 0.14 eV, which is 90% of their mean size, though those over 0.2 eV had the right sign in 93% of pairs. The only three in oxides (Ga₂O₃ and ZnO) were all about 0.4 eV too shallow (34 to 71% of their depth). HSE06's gaps of GaN and AlN are 8% too narrow, and the other hybrids' 5 to 16% too wide. Oxides' gaps may be further off.", "relaxation_energies": "Missed. 20 were too large by 0.17 eV on average (53% of the measured mean), as an offset and not a factor, and the other hybrids' were larger still. In GaN about 0.07 eV of that comes from how the measured ones are defined. Changes within a host were good to 28%, and those over 0.1 eV had the right sign in 96% of pairs. Ten phonon energies were 37% too low, largely as they leave out the ions beyond the cell.", "light": "Missed. All 16 energies were too low, by 0.45 eV on average (17%; DD-r²SCAN's missed by 12% and HISS's by 11%) and by up to 1.3 in ZnO, though changes over 0.2 eV within a host all had the right sign. Ten widths in GaN were within 11% on average, but their order was unreliable.", "cross_sections": "Missed badly. 30 of 44 got a value. The 16 that release under three times their relaxation energy were off by a median factor of 10, and by up to 10⁵. The other 14 were off by a median factor of about 6,000, and by up to 10¹⁰ or more, nearly all too low, as were all 7 at attractive centres.", "barriers": "Missed. The cross-sections' own had a value for only 11, which missed by 0.02 eV on average, or as much as their size. Of the 16 classical barriers on the curves, 8 were under 0.1 eV, and the rest were 0.12 to 2.3 eV. So a high barrier or a small cross-section here doesn't show that the real capture is slow."}, "known_error": "A random sample, of 69 levels of 25 defects, was repeated in HSE06 in a cell about twice as large, at one k-point. In gaps over 2 eV the levels moved by 0.3% of the gap on average, the relaxation energies by 1.5% of their mean and the barriers by 5% of theirs. In narrower gaps those were 1.3%, 7% and 27%, the last mostly in a few cases. Cross-sections typically moved under twofold, but at worst by over 10⁵ (in Ge). By the later, fuller set of those repeats, about one in nine distances between the minima, and one in seven Huang–Rhys factors, moved by 10% or more. Searching 26 crossings in all coordinates changed their barriers by about 20% of their mean, and lowered 5 by over 0.1 eV. In a small cell, VASP's HSE06 repeated 172 sums of the two relaxation energies to 0.3% of their mean in the wider gaps, and to 0.5% in the narrower. In one more it ended in another electronic state, and was 55% higher. A barrier that rests on an extended curve is rough. Searching 61 defects again, with three times the random moves, found a lower state at 7 of their 183 stable charges (4%).", "definitions": "Q is the mass-weighted distance along the straight line from the higher charge's minimum (x = 0) to the lower's (x = 1). A charge's relaxation energy is its energy at the other's structure above its own minimum. Its phonon energy is from the cell's curvature along Q about that minimum, and its Huang–Rhys factor counts the phonons in its relaxation. A barrier on the curves is the least classical energy at which the two states meet, with the carrier at its band's edge. Tunnelling or a crossing off the line can make a real activation energy far lower, and a repulsive centre's field adds to it. Marcus's is (released − λ)²/4λ, for the mean relaxation energy λ, where the two are within twofold. A capture is inverted if it releases more than the final charge's relaxation energy. Light's energies are vertical ones, between the level and that band's edge. They're given where they lie in the gap and both charges keep the carrier on the defect, and don't show that it glows. A width is at half height, for a Gaussian. It takes one vibration along the line for all those in the cell, and so is narrower than they would give wherever soft and stiff ones both take part. A cross-section is for direct capture by many phonons alone, into one final structure, and is the coefficient over √(3kT/m), with the density-of-states mass. It leaves out capture through excited or hydrogen-like states, other vibrations, Auger capture and light, so a real one can be far larger. The carrier is taken to be in its band, though many oxides trap holes by themselves. A host's atom between the sites, with an empty site beside it, has sometimes just swung aside by about 1 Å, with its bonds whole. A small v is a vacancy.", "notes_with_values_in_HSE06_unless_they_name_another_method": ["Some of these results are doubtful; see the notes after them."], "band_gap_eV": {"HSE06": 3.21, "DD-r²SCAN": 3.69, "HISS": 4.06, "r²SCAN": 2.36}, "level_above_valence_band_eV": {"HSE06": 0.28, "DD-r²SCAN": 0.49, "HISS": 0.58, "r²SCAN": -0.37}, "distance_between_the_minima_u½Å": {"HSE06": 2.09, "DD-r²SCAN": 2.14, "HISS": 2.29, "r²SCAN": 6.23}, "longest_move_of_an_atom_Å": {"HSE06": 0.13, "DD-r²SCAN": 0.13, "HISS": 0.15, "r²SCAN": 0.62}, "part_of_each_relaxation_energy_from_ions_beyond_the_cell_eV": 0.14, "states": [{"charge": 2, "net_spin_μB": 1, "structure_in_HSE06": "One Mg lies between the sites, with 4 N at 1.97 to 2.17 Å, 1 As at 2.46 Å and 2 Ga at 2.59 Å. Those two atoms are 2.46 Å apart. Of the host's other atoms, these have drawn apart: Ga–N from 1.95 to 2.83 Å.", "relaxation_is_a_rough_one_from_an_extended_curve_in": "r²SCAN", "relaxation_energy_eV": {"HSE06": 0.52, "DD-r²SCAN": 0.55, "HISS": 0.67, "r²SCAN": 0.23}, "phonon_energy_meV": {"HSE06": 28, "DD-r²SCAN": 28, "HISS": 29, "r²SCAN": 25}, "Huang_Rhys_factor": {"HSE06": 15.0, "DD-r²SCAN": 16.0, "HISS": 20.0, "r²SCAN": 4.9}}, {"charge": 1, "net_spin_μB": 0, "structure_in_HSE06": "One As lies 0.52 Å from a 4-fold site of N, with 1 N at 2.10 Å, 3 Ga at 2.27 to 2.42 Å and 1 Mg at 2.49 Å. One Mg lies 0.93 Å from a 4-fold site of Ga, with 4 N at 1.97 to 2.23 Å, 1 As at 2.49 Å and 2 Ga at 2.62 Å. Those two atoms are 2.49 Å apart. Of the host's other atoms, these have drawn apart: Ga–N from 1.95 to 2.77 Å.", "relaxation_energy_eV": {"HSE06": 0.67, "DD-r²SCAN": 0.71, "HISS": 0.81, "r²SCAN": 0.67}, "phonon_energy_meV": {"HSE06": 33, "DD-r²SCAN": 33, "HISS": 34, "r²SCAN": 26}, "Huang_Rhys_factor": {"HSE06": 18.0, "DD-r²SCAN": 18.0, "HISS": 21.0, "r²SCAN": 22.0}}], "electron_capture": {"reaction": "As_N–Mg_Ga(+2) + e⁻ → As_N–Mg_Ga(+1)", "centre": "attractive", "energy_released_eV": {"HSE06": 2.93, "DD-r²SCAN": 3.2, "HISS": 3.48, "r²SCAN": 2.73}, "barrier_on_the_curves_eV": {"r²SCAN": "over 2.5"}, "Marcus's_barrier_eV": {"HSE06": 2.27, "DD-r²SCAN": "over 2.5", "HISS": "over 2.5"}, "emitted_light_eV": {"HSE06": 2.26, "DD-r²SCAN": 2.49, "HISS": 2.67, "r²SCAN": 2.06}, "its_width_at_0_K_eV": {"HSE06": 0.41, "DD-r²SCAN": 0.42, "HISS": 0.44, "r²SCAN": 0.3}, "doubts_on_the_cross_section": "In HSE06 the capture releases over three times its relaxation energy, where one vibration gives far too little, and other routes usually take over. The coupling along the line is very weak, as it is where symmetry forbids it, so other vibrations, or a band just past the edge, may carry the capture. An attractive centre often captures much faster through its hydrogen-like states.", "direct_multiphonon_cross_section_at_300_K_cm²": {"HSE06": "under 1e-24", "DD-r²SCAN": "under 1e-24", "HISS": "under 1e-24"}, "in_HSE06": {"coupling_eV_per_u½Å": 0.0015, "coupling_taken_at": "As_N–Mg_Ga(+1)", "Sommerfeld_factor_at_300_K": 15.0}}, "hole_capture": {"reaction": "As_N–Mg_Ga(+1) + h⁺ → As_N–Mg_Ga(+2)", "centre": "repulsive", "energy_released_eV": {"HSE06": 0.28, "DD-r²SCAN": 0.49, "HISS": 0.58, "r²SCAN": -0.37}, "barrier_on_the_curves_eV": {"HSE06": 0.04, "DD-r²SCAN": 0.0, "HISS": 0.0}, "Marcus's_barrier_eV": {"HSE06": 0.04, "DD-r²SCAN": 0.01, "HISS": 0.01}, "absorbed_light_that_frees_the_carrier_eV": {"HSE06": 0.96, "DD-r²SCAN": 1.2, "HISS": 1.39, "r²SCAN": 0.3}, "direct_multiphonon_cross_section_at_300_K_cm²": {"HSE06": 7.7e-17, "DD-r²SCAN": 3e-16, "HISS": 2.7e-16}, "its_range_among_the_hybrids_in_decades": 0.6, "in_HSE06": {"coupling_eV_per_u½Å": 0.055, "coupling_taken_at": "As_N–Mg_Ga(+2)", "Sommerfeld_factor_at_300_K": 0.0056, "coefficient_at_300_K_cm³_per_s": 7.7e-10, "cross_section_cm²": {"150 K": 1.5e-17, "450 K": 1.6e-16}, "its_activation_energy_near_300_K_eV": 0.05}}, "agreement_between_methods": {"the_level_lies": {"in the gap's lower half": "HSE06, DD-r²SCAN and HISS", "outside the gap": "r²SCAN"}, "the_lower_barrier_on_the_curves_is": {"the hole's": "HSE06, DD-r²SCAN, HISS and r²SCAN"}, "the_electron's_capture_is": {"inverted": "HSE06, DD-r²SCAN, HISS and r²SCAN"}, "the_hole's_capture_is": {"not inverted": "HSE06, DD-r²SCAN, HISS and r²SCAN"}, "range_of_λ_among_the_hybrids_as_percent_of_its_mean": 22}, "atoms_in_HSE06": {"orbital_that_takes_the_carrier": "By Löwdin's projections at x = 0.5 and one k-point, which can make like atoms differ, it has 40% on As1 (mostly p), 7% on N6 (mostly p), 7% on N5 (mostly p) and 6% on Ga3 (mostly p), and 8% on the half of the atoms that is furthest from the defect.", "bonds_and_near_distances_that_change_most_Å_from_+2_to_+1": ["Ga3–As1 2.616 → 2.423", "Ga2–As1 2.591 → 2.418", "N3–As1 1.982 → 2.104", "N4–Mg1 2.168 → 2.229", "N6–Ga4 1.970 → 1.923", "Ga3–N7 1.908 → 1.954"], "columns": "atom | place at x = 0, in Å from the defect's middle | move to x = 1, in Å | moments at x = 0 and 1, in μB | Bader charges likewise", "nearest_atoms": ["As1 | -0.24 0.14 1.20 | 0.06 -0.03 0.11 | 0.43 0.00 | -0.15 -0.48", "Mg1 | 0.24 -0.14 -1.20 | 0.02 0.00 0.07 | 0.01 0.00 | 1.68 1.68", "N2 | 1.85 0.98 -0.98 | 0.02 0.01 -0.01 | 0.04 0.00 | -1.79 -1.81", "N3 | -1.33 0.77 -0.34 | 0.00 0.00 0.01 | 0.03 0.00 | -1.59 -1.58", "N4 | 0.13 -0.07 -3.36 | 0.00 0.00 0.01 | 0.00 0.00 | -1.76 -1.75", "Ga1 | -1.84 1.08 2.56 | 0.01 -0.02 -0.01 | 0.01 0.00 | 1.50 1.50", "Ga2 | 0.06 -2.14 2.39 | -0.05 0.07 -0.06 | 0.06 0.00 | 1.56 1.52", "Ga3 | 1.90 1.03 2.41 | -0.09 0.01 -0.08 | 0.06 0.00 | 1.56 1.52", "N7 | 1.66 0.88 4.30 | 0.00 0.01 -0.03 | 0.01 0.00 | -1.66 -1.67", "Ga4 | 3.29 3.68 2.37 | 0.01 0.01 0.00 | 0.01 0.00 | 1.69 1.69"]}, "curves_in_HSE06": {"columns": "x | Q in u½Å | the cell's energy in eV above its own minimum, of As_N–Mg_Ga(+2) | of As_N–Mg_Ga(+1). Brackets mark a point that the curve leaves out, as one charge's electrons are changing their state there or before it, and a dash one that wasn't obtained.", "points": ["-2.45 | -5.12 | 2.618 | 5.559", "-1.82 | -3.81 | 1.410 | 3.812", "-1.20 | -2.52 | 0.606 | 2.392", "-0.59 | -1.23 | 0.144 | 1.288", "0.00 | 0.00 | 0.000 | 0.529", "0.25 | 0.52 | 0.025 | 0.303", "0.50 | 1.05 | 0.100 | 0.137", "0.75 | 1.57 | 0.220 | 0.035", "1.50 | 3.15 | (0.755) | 0.150", "2.00 | 4.19 | – | 0.615", "2.49 | 5.21 | – | 1.415", "2.99 | 6.25 | – | 2.616"]}, "host_crystal": {"primitive_cell_Å": ["3.1839 0.0000 0.0000", "-1.5920 2.7574 0.0000", "0.0000 0.0000 5.1846"], "supercell_matrix": [[3, -1, 1], [-2, -3, 2], [1, -2, -2]], "nearest_image_Å": 12.6, "means_over_directions_in_r²SCAN": {"optical_permittivity": 5.43, "static_permittivity": 9.95, "mean_longitudinal_optical_phonon_meV": 91}, "masses_of_one_band_and_valley_in_HSE06": {"electron": {"density_of_states": 0.2, "harmonic_mean": 0.2}, "hole": {"density_of_states": 1.4, "harmonic_mean": 0.51}}}, "notes_on_the_results": {"notes_with_values_in_HSE06_unless_they_name_another_method": ["As_N–Mg_Ga(+2) is never the lowest charge (a negative U), by at least 0.15 eV: +3 and 0 are equal at 0.44 eV from the valence band's edge.", "In r²SCAN the search's lowest As_N–Mg_Ga(+2) had a net spin of 3 μB, but that method's values here are at HSE06's spin.", "As_N–Mg_Ga(+1) is never the lowest charge (a negative U), by at least 0.00 eV: +3 and 0 are equal at 0.44 eV from the valence band's edge.", "In the search for starts As_N–Mg_Ga(+1) had another spin within 0.1 eV, so its spin is undecided.", "In r²SCAN the search's lowest As_N–Mg_Ga(+1) had a net spin of 2 μB, but that method's values here are at HSE06's spin.", "At its own structure As_N–Mg_Ga(+1) has a lower electronic state than the one whose values are given: by 0.03 eV in r²SCAN (net spin 0 μB).", "When the lowest As_N–Mg_Ga(+2) was given an electron, it relaxed to a state 0.22 eV above the lowest As_N–Mg_Ga(+1).", "In r²SCAN an atom ended over 0.25 Å from its start, so the values are for another structure than HSE06's.", "In r²SCAN the level lies outside the gap, so one of the two charges would give up its carrier to a band.", "In r²SCAN an atom moves by over 0.6 Å, so one straight vibration describes the change only roughly."]}, "run_times": ["HSE06 relaxation and search for lower electronic states in our DFT code, 4 runs (156 atoms): 33 to 40 s each on one H100.", "HSE06 in our DFT code: both charges' relaxations, the points of both curves, and the searches for lower electronic states (156 atoms): 183 s on one H100.", "HSE06 relaxation of the perfect supercell, and band edges in the primitive cell, in our DFT code (156 atoms): 19 s on one H200.", "HSE06 electron–phonon couplings with the band edges in our DFT code (156 atoms): 133 s on one H100.", "DD-r²SCAN in our DFT code: both charges' relaxations, the points of both curves, and the searches for lower electronic states (156 atoms): 258 s on one H100.", "DD-r²SCAN relaxation of the perfect supercell, and band edges in the primitive cell, in our DFT code (156 atoms): 17 s on one H200.", "HISS in our DFT code: both charges' relaxations, the points of both curves, and the searches for lower electronic states (156 atoms): 265 s on one H100.", "HISS relaxation of the perfect supercell, and band edges in the primitive cell, in our DFT code (156 atoms): 28 s on one H200.", "r²SCAN in our DFT code: both charges' relaxations, the points of both curves, and the searches for lower electronic states (156 atoms): 2,525 s on 32 vCPUs (Intel Xeon 6975P-C).", "r²SCAN relaxation of the perfect supercell, and band edges in the primitive cell, in our DFT code (156 atoms): 12 s on one H200."]}